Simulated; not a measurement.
{"formula": "La3TaO7", "space_group": "Cmcm", "property": "core-level binding energy in X-ray photoemission", "of": {"line": "La 3d5/2"}, "method": {"name": "HSE06 without the valence electrons' spin–orbit coupling, with a core electron taken out of one atom in a supercell of 88 atoms, and the valence electrons relaxed (ΔSCF)", "program": "dft", "known_error": "In our tests without moments, this calculation in HSE06 put 15 measured lines of elements past Ti too low by 0.4 to 2.8 eV, so only differences between one element's crystals should be set against measurements."}, "notes": ["The hole leaves the supercell charged. The DFT code adds 0.42 eV for its periodic images, with the electrons' permittivity of 4.4 to 4.5 that it gives in r²SCAN.", "Counted from the valence band's top, an energy tells as much of that top as of the atom's charge, and a spectrum that is counted from the Fermi level would lie higher.", "A real line of La is often split, since a hole can change the filling of the f shell or couple to it, and this gives only one energy for it.", "The sites of La are numbered as the structure lists them, and a value without a site is the mean over its atoms.", "The energies are the calculation's own, with no measured line to set their scale. In the supercell, the DFT code's search for a lower state of the electrons was off. Satellites, vibrations and surfaces are left out.", "The remaining notes are on the crystal's structure and ground state.", "In a wide-gap oxide of Ti, V, Nb, Ta, Mo or W, the gap in r²SCAN is typically 0 to 15% below the measured edge of absorption, by our tests."], "values": {"binding_energy_from_the_valence_band_top_eV": 826.83, "binding_energy_from_the_valence_band_top_by_site_eV": {"La1": 826.99, "La2": 826.75}, "counted_from": "the valence band's top"}, "structure": {"cell": {"a": 11.198, "b": 7.58, "c": 7.778}, "sites": [["La", "4a", 0, 0, 0], ["La", "8g", 0.227, 0.2982, 0.25], ["Ta", "4b", 0, 0.5, 0], ["O", "4c", 0, 0.4375, 0.25], ["O", "8g", 0.1301, 0.0246, 0.25], ["O", "16h", 0.1242, 0.315, 0.533]], "relaxed_in": "r²SCAN", "starting_structure": "a calculated one from the Materials Project"}, "ground_state": {"method": "r²SCAN", "program": "dft", "energy_above_hull_meV_per_atom": 0, "magnetic_order": "none"}, "notes_on_the_results": {"notes": ["The same calculation in plain r²SCAN gives a mean of 829.19 eV. Part of that difference is the core's own, and alike in all of the element's crystals."]}, "run_times": {"this_property": ["HSE06 single point (22 atoms, 16 k-points): 18 s on 16 vCPUs (AMD EPYC).", "r²SCAN DFPT permittivity and Born charges with their ground state (22 atoms, 36 k-points, 36-point k-mesh for the density and further k-points of its own for the field's response): 22 s on 16 vCPUs (AMD EPYC).", "pydefect, image-charge correction: 2 s on 4 vCPUs (AMD EPYC).", "HSE06 ΔSCF core-level binding energy from a ground state and a spin-polarised core-hole run, 2 runs (88 atoms, 4 k-points): 39 to 87 min each on 32 vCPUs.", "r²SCAN single point (22 atoms, 16 k-points): 7 s on 4 vCPUs (AMD EPYC).", "r²SCAN ΔSCF core-level binding energy from a ground state and a spin-polarised core-hole run, 2 runs (88 atoms, 4 k-points): 98 s to 2.0 min each on 16 vCPUs (AMD EPYC).", "Together these used 68 vCPU-hours."]}}